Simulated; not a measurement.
{"formula": "CoSF", "space_group": "P2/m", "property": "band gap and magnetic moments under pressure", "method": {"name": "r²SCAN, from cells of slightly less and more volume with the shape and atoms relaxed, at 0 K", "program": "dft", "known_error": "In our tests of r²SCAN on nine mostly stiff crystals without moments, the gap's dE/d ln V was on average 1.0 eV from the measured one and its dE/dP 7 meV per GPa, though a soft crystal's error per GPa can be many times that, and those tests say nothing of a magnet's slopes."}, "notes": ["The remaining notes are on the crystal's structure and ground state.", "r²SCAN can choose the wrong magnetic order, or give one to a crystal that really has none."], "caution": "Some of these results are doubtful; see the notes after them.", "structure": {"cell": {"a": 4.422, "b": 3.245, "c": 5.65, "beta": 96.63}, "sites": [["Co", "1a", 0, 0, 0], ["Co", "1h", 0.5, 0.5, 0.5], ["S", "2m", 0.2066, 0, 0.6168], ["F", "2n", 0.2482, 0.5, 0.138]], "relaxed_in": "r²SCAN", "starting_structure": "a calculated one from the Open Quantum Materials Database"}, "values": {"gap_slope_with_pressure_meV_per_GPa": -7.3, "gap_slope_with_log_volume_eV": 0.69, "least_direct_gap_slope_with_log_volume_eV": 0.66, "log_moment_slope_with_log_volume": 0.19, "hydrostatic_bulk_modulus_GPa": 94.3}, "ground_state": {"method": "r²SCAN", "program": "dft", "energy_above_hull_meV_per_atom": 137, "band_gap_eV": 0.94, "magnetic_order": "antiferromagnetic"}, "notes_on_the_results": {"notes": ["With 2% less and more volume (steps of 0.02 in ln V), and the shape and atoms relaxed, in the same magnetic order, the pressure changes by +1.99 and −1.78 GPa, which is a bulk modulus of 94.3 GPa. Each 1% of volume changes a by 0.32%, b by 0.22% and c by 0.48%, and the angles too.", "The r²SCAN gap changes by −18 meV when squeezed and by +10 meV when stretched, so dE/d ln V is 0.69 eV and dE/dP is −7.3 meV per GPa. The two sides differ, so that slope is rough.", "The least direct gap changes by −17 meV when squeezed and by +10 meV when stretched, so its dE/d ln V is 0.66 eV and its dE/dP is −7.0 meV per GPa. The two sides differ, so that slope is rough.", "The integral of the spin density's size, which is 0.68 μB per atom, changes by −0.38% when squeezed and by +0.38% when stretched, so d ln m/d ln V is 0.19.", "A slope of under 1 eV in the volume is within the method's error, so even its sign is unsure.", "The remaining notes are on the crystal's structure and ground state.", "Without a U, the gap in r²SCAN of a compound with moments on an open d shell can be several times too narrow."]}, "run_times": {"this_property": ["r²SCAN relaxation in a fixed cell, 7 runs (12 atoms, 240 k-points, spin-polarised): from 16 s (2 steps) to 23 s (4 steps) on 16 vCPUs (AMD EPYC), summing to 2.3 min.", "r²SCAN single point with band energies, 3 runs (12 atoms, 240 k-points, spin-polarised): from 16 s to 23 s (both of those: bands at 62 k-points) on 16 vCPUs (AMD EPYC), summing to 59 s.", "Together these used 53 vCPU-minutes."]}}